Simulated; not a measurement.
{"title": "On bare monoclinic WO₃(001), Hhfac hands one hfac to one W atom, while the rest of it bonds to an O atom", "sort": "barrier of a ligand's transfer to an oxide", "process": "A model of a step in thermal atomic layer etching. Materials and reagents are varied systematically, so this pair needn't be a known or workable etch.", "equation": "O* + Hhfac → O–H* + hfac*", "notation": "A star marks what is bound to the surface. Each gas is the one written molecule, though some would condense or form dimers, as those of Al and Ga do strongly. hfac is hexafluoroacetylacetonate.", "surface": "bare monoclinic WO₃(001). The reacting atom is one of the top W atoms, chosen for its low coordination. It starts with 5 O as neighbours. Only paths that hand the ligand to that atom were searched.", "series": [{"series": "On oxides, Hhfac hands one hfac to a metal atom, while the rest of it bonds to an O atom", "what_changes": "the surface", "here": "bare monoclinic WO₃(001)"}, {"series": "On bare monoclinic WO₃(001), HL hands one L to one W atom, while the rest of it bonds to an O atom", "what_changes": "the ligand L", "here": "hfac"}], "method": {"slab": "The slab was cut from the bulk crystal, with 4 layers of octahedra, of which the lowest 2 are held. Half of the outer W keep their upright O. Its back is bare and relaxed. For this record DFT relaxed all but the 64 held atoms of the slab's 128 (W₃₂O₉₆), in a periodic cell of 10.42 by 10.42 Å at 90° (1.08 nm²) that is 32.5 Å high.", "dft": "Plane-wave PAW DFT, with a cutoff of 570 eV (around which the plane waves fade out), a 2×2 mesh of k-points shifted from Γ by 0.5 and 0.5 of a step, Gaussian smearing of 0.02 eV and a dipole correction. Each gas is one molecule in a box, at the same cutoff. Structures were converged on r²SCAN+rVV10's own forces, to 0.03 eV/Å unless a doubt says otherwise, by our optimiser, in which a learned potential only chooses the next point. Each energy is then a single point with a search for lower electronic states, magnetic ones included. The values in HSE06-D3(BJ), rev-vdW-DF2, RPBE and ωB97M-V are such single points on r²SCAN+rVV10's structures, and not those methods' own minima or saddles. RPBE has no dispersion term, so can put a state that dispersion binds, as it does a large adsorbed molecule, far too high.", "search": "Paths were searched with the potential PET-MAD (PET-MAD-S 1.6, learned from r²SCAN without spin), with D3(BJ) added. From 16 choices of reacting atoms it relaxed 224 poses with the bonds half made, tried to climb from 32 of them to saddles, and drove the bonds from 20 other starts, and found 31 paths, repeats included. The choices were of these sorts: H goes to a bridging O of the same W atom; H goes to a terminal O that isn't bonded to that W atom; H goes to a bridging O that isn't bonded to that W atom. 2 of the lowest paths were then tried in DFT. The record gives one that runs downhill from the gas if there is one, and otherwise the lowest, preferring those without side reactions. A lower path, or another reaction altogether, may exist. Any barrier between the gas and the path's start wasn't searched for in DFT.", "warnings": "The optimiser's points go through the program's interface for dynamics, which can warn of a trajectory's energy whenever the search jumps to an unrelated structure. A real change of electronic state at a given structure shows against its single point, and is then listed as a doubt."}, "known_errors": ["This sort of step hasn't been checked against measurements on surfaces.", "A search with twice the effort and another seed led DFT to a highest saddle or a product over 0.1 eV lower in 8 of 28 repeated cases (by up to 1.19 eV), and to another sort of outcome in 3. On bare oxides alone, it found a lower one in 4 of 7. A finer k-mesh changed 14 cases' energies by 0.003 eV on average (0.4% of their mean size), and by at most 0.01.", "Molecules and crystals passed our check of the changes between like cases, against measured or tabulated enthalpies, which include the vibrations that these energies lack. r²SCAN+rVV10's mean errors, with their shares of the enthalpies' mean size, were 0.17 eV (5%) for 19 sublimations of halides, 0.10 eV (9%) for 13 gaseous dimers and adducts, 0.31 eV (33%) for 9 gas reactions that each exchange two to four F for Cl (half of it from InF₃ alone) and 0.33 eV (35%) for 4 reactions that form gaseous acetylacetonates. In the first two groups its values mostly lie above the enthalpies. On r²SCAN+rVV10's structures the four shares were 4, 8, 50 and 52% in HSE06-D3(BJ); 11, 10, 39 and 46% in rev-vdW-DF2; 43, 42, 41 and 53% in RPBE; 4, 5, 35 and 24% in ωB97M-V.", "Energies are electronic ones, extrapolated to no smearing, with no zero-point, thermal or entropy terms and no spin–orbit coupling. They hold for this slab and coverage, and the slab's size wasn't varied for this case."], "doubts": ["The crystal's relaxed lattice is up to 2.5% from the measured one (Acta Cryst. B 25, 1420), and the slab's W planes lie 3 to 4% further apart than in that relaxed crystal."], "reacting_bonds": {"site_and_mechanism": "H goes to a bridging O of the same W atom", "bonds_to_form": ["O130–W107", "H129–O121"], "bonds_to_break": ["H129–O142"], "bonds_free_to_break_or_stay": ["O121–W107"]}, "outcome": "No stable product was found. The atoms were dragged into the product's bonding, and fell out of it when they were let go.", "values": [{"quantity": "barrier", "definition": "No saddle was found, in r²SCAN+rVV10. The other methods didn't test that.", "eV": null}, {"quantity": "adsorption energy", "definition": "The energy of the path's start less that of the reactants apart. It's negative where the gas binds, before it reacts. Only places near the reacting sites were searched.", "eV": {"r²SCAN+rVV10": -1.03, "HSE06-D3(BJ)": -0.8, "rev-vdW-DF2": -0.66, "RPBE": 0.75, "ωB97M-V": -1.04}, "agreement": "The slab's 4 methods with dispersion agree on the sign, and span 0.38 eV, or 37% of r²SCAN+rVV10's value. RPBE, without dispersion, has the opposite sign to r²SCAN+rVV10."}], "notes": ["HSE06-D3(BJ)'s values are less sure, since the program warned of the surface before the step and the path's start (dispersion reference change).", "D3's coefficients for W switch near these structures, by a step of about 0.15 eV for each such atom, so HSE06-D3(BJ)'s values, and any that build on them, are less sure."], "states": {"about": "All of these are r²SCAN+rVV10's, unless a key names another method. An atom's number is its place in the cell, and a bonded neighbour is any atom within about 1.3 times the sum of the covalent radii, which at a saddle can be a mere contact. Energies count from the surface before the step, with any arriving gas far away. Stiff vibrations are the harmonic ones above 1300 cm⁻¹, of the atoms around the reacting bonds alone. A slab's gap and edges are those of the whole thin slab at its k-points, surface states and underside included, so they aren't the material's own. Those points omit Γ, so they can overstate even the slab's gap, and serve only to compare states. Where a molecule has no bound empty level, its LUMO is a state of its box. The dipole is the whole cell's, and is positive where its positive end is on top.", "in_order": [{"state": "the surface before the step", "is": "a minimum", "lengths_Å": {"O121–W107": 1.88}, "bonded_neighbours_Å": {"W107": "O95 1.72, O101 1.85, O121 1.88, O105 1.88, O123 1.92", "O121": "W107 1.88, W116 1.92"}, "bader_charges_e": {"W107": 3.13, "O121": -1.11}, "gap_eV": {"r²SCAN+rVV10": 2.05, "HSE06-D3(BJ)": 2.95}, "band_edges_from_the_vacuum_eV": {"r²SCAN+rVV10": {"highest_filled": -8.37, "lowest_empty": -6.32}, "HSE06-D3(BJ)": {"highest_filled": -9.12, "lowest_empty": -6.17}}, "dipole_e_Å": -0.01}, {"state": "the arriving gas", "is": "a molecule of C₅H₂O₂F₆", "lengths_Å": {"H129–O142": 1.01}, "stiff_vibrations_per_cm": [1388, 1543, 1665, 2895], "bonded_neighbours_Å": {"H129": "O142 1.01", "O130": "C131 1.23", "O142": "H129 1.01, C137 1.31"}, "bader_charges_e": {"H129": 0.65, "O130": -1.15, "O142": -1.16}, "homo_lumo_gap_eV": {"r²SCAN+rVV10": 3.76, "HSE06-D3(BJ)": 4.67}}, {"state": "the path's start", "is": "a minimum", "energy_eV": -1.03, "lengths_Å": {"O130–W107": 2.32, "H129–O121": 1.94, "H129–O142": 0.98, "O121–W107": 1.91}, "stiff_vibrations_per_cm": [1364, 1449, 1640, 3448], "bonded_neighbours_Å": {"W107": "O95 1.73, O101 1.84, O105 1.88, O121 1.91, O123 1.97, O130 2.32", "O121": "W107 1.91, W116 1.93", "H129": "O142 0.98", "O130": "C131 1.24, W107 2.32", "O142": "H129 0.98, C137 1.30"}, "bader_charges_e": {"W107": 3.17, "O121": -1.15, "H129": 0.65, "O130": -1.23, "O142": -1.16, "sum over the atoms from the gas": 0.02}, "gap_eV": {"r²SCAN+rVV10": 1.95, "HSE06-D3(BJ)": 2.63}, "dipole_e_Å": 0.21}, {"state": "the path's end", "is": "no minimum, but the point to which the atoms were dragged", "energy_eV": -0.71, "lengths_Å": {"O130–W107": 2.13, "H129–O121": 1.08, "H129–O142": 1.37, "O121–W107": 2.04}}]}, "structures": {"about": "Positions in Å of the reacting groups and the atoms that hold them, with the vacuum along +z. The minima and saddles are r²SCAN+rVV10's. The slab is periodic in its plane, so two bonded atoms may be printed a cell apart.", "the path's start": "O95 9.03 6.17 17.79; O101 10.54 7.67 19.53; O105 10.83 5.02 19.55; W107 9.40 6.23 19.49; W116 6.76 8.83 20.15; O121 7.94 7.31 20.10; O123 8.28 4.73 20.07; H129 7.73 6.49 21.84; O130 9.84 6.28 21.76; C131 9.98 5.73 22.86; C132 11.36 5.84 23.55; F133 11.61 4.80 24.35; F134 12.36 5.96 22.68; F135 11.34 6.94 24.32; C136 8.95 5.14 23.64; C137 7.62 5.38 23.40; C138 6.57 4.87 24.39; F139 6.95 3.72 24.95; F140 6.42 5.78 25.37; F141 5.39 4.70 23.80; O142 7.08 6.12 22.48; H143 9.21 4.57 24.51"}, "run_times": ["search for a molecule's low forms with the learned potential OrbMol-v2 (15 atoms): 82 s on 8 vCPUs (AMD EPYC).", "search for the step's paths with the learned potential PET-MAD and D3(BJ) (143 atoms): 3,289 s on 16 vCPUs (Intel Xeon).", "r²SCAN+rVV10 relaxation, with the learned potential PET-MAD choosing the steps, 10 runs (128 to 143 atoms): 175 to 1,878 s each on 16 vCPUs (AMD EPYC, Intel Xeon).", "r²SCAN+rVV10 single point, with a search for lower electronic states, 12 runs (128 to 143 atoms): 304 to 1,522 s each on 16 vCPUs (AMD EPYC, Intel Xeon).", "r²SCAN+rVV10 relaxation of a molecule in the DFT code, with the learned potential PET-MAD choosing the steps (15 atoms): 44 s on 8 vCPUs (AMD EPYC).", "r²SCAN+rVV10 single point of a molecule in the DFT code, with a search for lower electronic states (15 atoms): 38 s on 8 vCPUs (AMD EPYC).", "r²SCAN+rVV10 search for saddles and their ends in the DFT code, with the learned potential PET-MAD choosing the steps (143 atoms): 8,315 s on 16 vCPUs (AMD EPYC).", "search for the lowest product with the learned potential PET-MAD and D3(BJ) (143 atoms): 1,027 s on 16 vCPUs (AMD EPYC).", "rev-vdW-DF2 single point of a molecule in the DFT code, with a search for lower electronic states (15 atoms): 22 s on 8 vCPUs (AMD EPYC).", "RPBE single point of a molecule in the DFT code, with a search for lower electronic states (15 atoms): 12 s on 8 vCPUs (AMD EPYC).", "HSE06-D3(BJ) single point of a molecule in the DFT code, with a search for lower electronic states (15 atoms): 17 s on one H200.", "ωB97M-V single point of a molecule in the DFT code, with a search for lower electronic states (15 atoms): 18 s on one H200.", "rev-vdW-DF2 single point, with a search for lower electronic states, 2 runs (128 to 143 atoms): 96 to 334 s each on 16 vCPUs (AMD EPYC, Intel Xeon).", "RPBE single point, with a search for lower electronic states, 2 runs (128 to 143 atoms): 101 to 164 s each on 16 vCPUs (AMD EPYC, Intel Xeon).", "HSE06-D3(BJ) single point, with a search for lower electronic states, 2 runs (128 to 143 atoms): 32 to 42 s each on one H200.", "ωB97M-V single point, with a search for lower electronic states, 2 runs (128 to 143 atoms): 92 to 122 s each on one H200.", "r²SCAN+rVV10 force constants by finite differences in the DFT code (15 atoms): 146 s on 8 vCPUs (AMD EPYC).", "r²SCAN+rVV10 force constants by finite differences in the DFT code, 2 runs (128 to 143 atoms): 740 to 1,615 s each on 16 vCPUs (AMD EPYC)."]}